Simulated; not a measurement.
{"pair": "Co–Rb", "atomic_numbers": [27, 37], "series": ["Short-range repulsion between Co and another atom", "Short-range repulsion between Rb and another atom"], "about": "The energy of two neutral atoms as they're pushed together, over that of the separate atoms in the same method. It sets how an ion scatters and slows in plasma etching, sputtering and implantation. Each value is that of the lowest electronic state found with the nuclei at rest. A real collision can be too fast to stay in that state, and can eject electrons, and in a solid the neighbours change the last few eV.", "method": "All-electron calculations in PySCF, spin-unrestricted, with scalar relativity (spin-free X2C), Gaussian nuclei, density fitting and no spin–orbit coupling. The basis is Dyall's uncontracted all-electron triple-zeta one, to which we added even-tempered diffuse functions, and d and f functions in its gaps. It has no counterpoise correction. Of the functionals, r²SCAN is the main one, and only ωB97M-V has a term for dispersion.", "search": "At each distance r²SCAN searched the spins and the numbers of filled σ, π, δ and φ orbitals, in the like double-zeta basis, with real orbitals and the symmetry C2v. It moved one electron at a time, tried the neighbouring distances' configurations and orbitals, and tried opposite spins on the two atoms. The other methods ranked up to twelve of its configurations within 2 eV of its lowest, in that basis. Its own lowest few and each of theirs were then run in the triple-zeta basis, where each method gives its lowest. They all start from r²SCAN's orbitals, so they can miss a state that it puts higher or lacks, as where Hartree–Fock would part the two spins further, or slide into another of the same symmetry. No solution's stability was tested, so one may be a saddle point, and too high. For each free atom, up to eight within 2 eV were run in every method. A d-block atom was also run from every high-spin filling of its s and d orbitals, and of their hybrids. Under about 100 eV, Hartree–Fock then made a like search of its own for the pair, and gives the lower of its two results. MP2 and CCSD(T) weren't run on that search's states.", "correlated_methods": "CCSD(T) is unrestricted MP2 in the triple-zeta basis, plus the difference between CCSD(T) and MP2 in the double-zeta one, without its highest empty orbitals. For the pair it's the lowest over the configurations that are lowest in r²SCAN, ωB97M-V or MP2. A run with an amplitude over 0.6 has broken down, and isn't counted, for the pair or for an atom. CCSD(T) also needs the same Hartree–Fock determinant in both bases. So under 100 eV it isn't given where a jump in the difference between their MP2 correlation energies suggests otherwise, as at about 0.2% of points. MP2 and CCSD(T) correlate the outer 36 of the 64 electrons, and are given only at distances where a gap still lies between those and the rest. In MP2 tests of four heavy pairs that freeze shallow shells, that raised the repulsion by up to 4% at 20 to 110 eV, and by up to 16% at a few eV.", "formulas": "ZBL, Kr–C and Molière aren't calculations of this pair. They're the general screened Coulomb formulas that simulators of sputtering and implantation use, with the last two on Firsov's screening length, as in SDTrimSP's manual (Mutzke et al., report IPP 2019-02).", "numerical_checks": "A sample of 89 pairs was searched again, about twice as widely. Atoms with open d shells are the hardest to search, and there is one such atom in 39 of those pairs, and two in 14. Of the sample's 1845 distances, the second search was over 0.05 eV lower at 5 (at worst by 0.08 eV, for Mg–La at 2.2 Å, or 4% of its energy of 2.11 eV), and the first at 4 (at worst by 0.12 eV, for Br–Zr at 2 Å, or 7.1% of its energy of -1.67 eV). At 24 test geometries of 12 pairs, a much finer grid, exact integrals on the same density, and dropping fewer nearly dependent functions each moved r²SCAN's repulsion by at most 0.004 eV, and at most 0.7%.", "lab_check": "This sort of pair hasn't been checked against measurements, which we have only for pairs of noble gases. Pairs of noble gases missed our check against 26 curves of 14 pairs, which were fitted to the scattering of fast beams between 1954 and 1974, and mostly come from one review (Leonas, Sov. Phys. Usp. 15, 266 (1973)). At the middles of those curves, from 0.4 to 78 eV, r²SCAN's closest approach is off by a mean 5.4% (the mark was 5%, the signed mean is +3.7% and the worst 13%), CCSD(T)'s by 5.4% and the ZBL formula's by 9.7%. In its changes between pairs, of a mean 0.61 Å, r²SCAN is off by 21% (the mark was a third), with the right sign in 219 of the 222 over 0.1 Å.", "doubts": ["CCSD(T) puts the free Co atom's configuration that is lowest in r²SCAN 0.6 eV over another. So the two methods' curves end in unlike atoms, and r²SCAN's last few eV are less sure, as are the formulas' errors against them.", "Some of these results are doubtful; see the notes after them."], "free_atoms_in_r²SCAN": {"Co": {"spin": 3, "highest_filled_level_eV": -4.22}, "Rb": {"spin": 1, "highest_filled_level_eV": -2.49}}, "energies_eV": [{"distance_Å": 0.25, "r²SCAN": 10212.6, "LDA": 10190.3, "PBE0": 10206.9, "ωB97M-V": 10212.7, "Hartree–Fock": 10219.9, "ZBL": 10399.5, "Kr–C": 10258.9, "Molière": 10266.8}, {"distance_Å": 0.3, "r²SCAN": 6760.5, "LDA": 6742.1, "PBE0": 6757.1, "ωB97M-V": 6761.7, "Hartree–Fock": 6771.8, "ZBL": 6739.5, "Kr–C": 6696.2, "Molière": 6939.7}, {"distance_Å": 0.35, "r²SCAN": 4472.6, "LDA": 4458.4, "PBE0": 4469.4, "ωB97M-V": 4473.1, "Hartree–Fock": 4478.4, "MP2": 4475.2, "CCSD(T)": 4474.9, "ZBL": 4559.1, "Kr–C": 4551.5, "Molière": 4909.0}, {"distance_Å": 0.4, "r²SCAN": 3080.1, "LDA": 3069.6, "PBE0": 3078.2, "ωB97M-V": 3081.6, "Hartree–Fock": 3083.9, "MP2": 3082.1, "CCSD(T)": 3082.1, "ZBL": 3189.3, "Kr–C": 3191.0, "Molière": 3585.5}, {"distance_Å": 0.45, "r²SCAN": 2208.9, "LDA": 2199.7, "PBE0": 2208.0, "ωB97M-V": 2210.7, "Hartree–Fock": 2215.4, "MP2": 2210.7, "CCSD(T)": 2211.4, "ZBL": 2292.1, "Kr–C": 2293.4, "Molière": 2679.9}, {"distance_Å": 0.5, "r²SCAN": 1617.9, "LDA": 1608.8, "PBE0": 1617.3, "ωB97M-V": 1619.5, "Hartree–Fock": 1627.0, "MP2": 1618.0, "CCSD(T)": 1619.8, "ZBL": 1684.0, "Kr–C": 1682.6, "Molière": 2037.6}, {"distance_Å": 0.6, "r²SCAN": 905.2, "LDA": 898.3, "PBE0": 904.4, "ωB97M-V": 906.1, "Hartree–Fock": 910.5, "MP2": 905.7, "CCSD(T)": 906.2, "ZBL": 957.3, "Kr–C": 951.9, "Molière": 1221.0}, {"distance_Å": 0.7, "r²SCAN": 528.4, "LDA": 523.4, "PBE0": 528.5, "ωB97M-V": 529.9, "Hartree–Fock": 535.1, "MP2": 529.1, "CCSD(T)": 530.6, "ZBL": 573.4, "Kr–C": 567.2, "Molière": 756.2}, {"distance_Å": 0.8, "r²SCAN": 299.9, "LDA": 295.3, "PBE0": 300.1, "ωB97M-V": 301.2, "Hartree–Fock": 307.4, "MP2": 298.1, "CCSD(T)": 300.5, "ZBL": 357.0, "Kr–C": 351.4, "Molière": 478.9}, {"distance_Å": 0.9, "r²SCAN": 173.9, "LDA": 170.0, "PBE0": 174.3, "ωB97M-V": 175.2, "Hartree–Fock": 181.3, "MP2": 172.0, "CCSD(T)": 174.6, "ZBL": 229.1, "Kr–C": 224.2, "Molière": 308.4}, {"distance_Å": 1.0, "r²SCAN": 104.5, "LDA": 101.0, "PBE0": 105.0, "ωB97M-V": 105.7, "Hartree–Fock": 112.3, "MP2": 102.4, "CCSD(T)": 105.3, "ZBL": 150.7, "Kr–C": 146.3, "Molière": 201.1}, {"distance_Å": 1.1, "r²SCAN": 64.47, "LDA": 61.24, "PBE0": 65.03, "ωB97M-V": 65.65, "Hartree–Fock": 72.77, "MP2": 61.9, "CCSD(T)": 65.32, "ZBL": 101.2, "Kr–C": 97.08, "Molière": 132.5}, {"distance_Å": 1.2, "r²SCAN": 40.29, "LDA": 37.21, "PBE0": 40.91, "ωB97M-V": 41.43, "Hartree–Fock": 49.05, "MP2": 37.19, "CCSD(T)": 41.18, "ZBL": 69.23, "Kr–C": 65.3, "Molière": 87.99}, {"distance_Å": 1.3, "r²SCAN": 25.22, "LDA": 22.27, "PBE0": 25.9, "ωB97M-V": 26.34, "Hartree–Fock": 33.84, "MP2": 21.6, "CCSD(T)": 26.1, "ZBL": 48.16, "Kr–C": 44.39, "Molière": 58.86}, {"distance_Å": 1.4, "r²SCAN": 15.74, "LDA": 12.91, "PBE0": 16.45, "ωB97M-V": 16.83, "Hartree–Fock": 23.64, "MP2": 11.8, "CCSD(T)": 16.58, "ZBL": 34.02, "Kr–C": 30.42, "Molière": 39.61}, {"distance_Å": 1.5, "r²SCAN": 9.842, "LDA": 7.117, "PBE0": 10.58, "ωB97M-V": 10.89, "Hartree–Fock": 17.06, "MP2": 6.452, "CCSD(T)": 10.66, "ZBL": 24.38, "Kr–C": 20.99, "Molière": 26.79}, {"distance_Å": 1.6, "r²SCAN": 6.257, "LDA": 3.64, "PBE0": 6.944, "ωB97M-V": 7.253, "Hartree–Fock": 12.61, "MP2": 4.881, "CCSD(T)": 7.093, "ZBL": 17.69, "Kr–C": 14.57, "Molière": 18.2}, {"distance_Å": 1.8, "r²SCAN": 2.152, "LDA": 0.508, "PBE0": 2.816, "ωB97M-V": 3.068, "Hartree–Fock": 7.354, "MP2": 1.284, "CCSD(T)": 3.099, "ZBL": 9.648, "Kr–C": 7.109, "Molière": 8.495}, {"distance_Å": 2.0, "r²SCAN": 0.521, "LDA": -0.726, "PBE0": 1.099, "ωB97M-V": 1.265, "Hartree–Fock": 4.877, "MP2": 0.285, "CCSD(T)": 1.267, "ZBL": 5.472, "Kr–C": 3.518, "Molière": 4.015}, {"distance_Å": 2.2, "r²SCAN": -0.311, "LDA": -1.18, "PBE0": 0.169, "ωB97M-V": 0.281, "Hartree–Fock": 3.623, "MP2": 0.105, "CCSD(T)": 0.343, "ZBL": 3.203, "Kr–C": 1.76, "Molière": 1.917}, {"distance_Å": 2.4, "r²SCAN": -0.83, "LDA": -1.458, "PBE0": -0.394, "ωB97M-V": -0.313, "Hartree–Fock": 2.649, "MP2": -0.461, "CCSD(T)": -0.207, "ZBL": 1.922, "Kr–C": 0.888, "Molière": 0.923}], "closest_approach": {"about": "The turning point of a head-on collision with that energy in the centre-of-mass frame, by interpolating each method's energies.", "values": [{"energy_eV": 1, "distance_Å": {"r²SCAN": 1.924, "LDA": 1.752, "PBE0": 2.016, "ωB97M-V": 2.044, "MP2": 1.837, "CCSD(T)": 2.046, "ZBL": 2.667, "Kr–C": 2.365, "Molière": 2.378}, "formulas'_errors_in_%_of_r²SCAN's_distance": {"ZBL": 38.6, "Kr–C": 22.9, "Molière": 23.6}, "of_the_methods_but_Hartree–Fock": {"spread_in_%_of_r²SCAN's_distance": 15.3, "against_ZBL": "all stop the atoms closer together"}}, {"energy_eV": 3, "distance_Å": {"r²SCAN": 1.741, "LDA": 1.628, "PBE0": 1.786, "ωB97M-V": 1.805, "Hartree–Fock": 2.322, "MP2": 1.685, "CCSD(T)": 1.808, "ZBL": 2.225, "Kr–C": 2.046, "Molière": 2.079}, "formulas'_errors_in_%_of_r²SCAN's_distance": {"ZBL": 27.8, "Kr–C": 17.5, "Molière": 19.4}, "of_the_methods_but_Hartree–Fock": {"spread_in_%_of_r²SCAN's_distance": 10.3, "against_ZBL": "all stop the atoms closer together"}}, {"energy_eV": 10, "distance_Å": {"r²SCAN": 1.497, "LDA": 1.444, "PBE0": 1.513, "ωB97M-V": 1.521, "Hartree–Fock": 1.681, "MP2": 1.426, "CCSD(T)": 1.515, "ZBL": 1.788, "Kr–C": 1.704, "Molière": 1.757}, "formulas'_errors_in_%_of_r²SCAN's_distance": {"ZBL": 19.5, "Kr–C": 13.9, "Molière": 17.4}, "of_the_methods_but_Hartree–Fock": {"spread_in_%_of_r²SCAN's_distance": 6.3, "against_ZBL": "all stop the atoms closer together"}}, {"energy_eV": 30, "distance_Å": {"r²SCAN": 1.263, "LDA": 1.242, "PBE0": 1.268, "ωB97M-V": 1.271, "Hartree–Fock": 1.333, "MP2": 1.241, "CCSD(T)": 1.269, "ZBL": 1.437, "Kr–C": 1.404, "Molière": 1.471}, "formulas'_errors_in_%_of_r²SCAN's_distance": {"ZBL": 13.8, "Kr–C": 11.1, "Molière": 16.5}, "of_the_methods_but_Hartree–Fock": {"spread_in_%_of_r²SCAN's_distance": 2.4, "against_ZBL": "all stop the atoms closer together"}}, {"energy_eV": 100, "distance_Å": {"r²SCAN": 1.009, "LDA": 1.002, "PBE0": 1.01, "ωB97M-V": 1.011, "Hartree–Fock": 1.026, "MP2": 1.005, "CCSD(T)": 1.011, "ZBL": 1.103, "Kr–C": 1.093, "Molière": 1.169}, "formulas'_errors_in_%_of_r²SCAN's_distance": {"ZBL": 9.3, "Kr–C": 8.3, "Molière": 15.8}, "of_the_methods_but_Hartree–Fock": {"spread_in_%_of_r²SCAN's_distance": 0.9, "against_ZBL": "all stop the atoms closer together"}}, {"energy_eV": 300, "distance_Å": {"r²SCAN": 0.8, "LDA": 0.797, "PBE0": 0.8, "ωB97M-V": 0.801, "Hartree–Fock": 0.804, "MP2": 0.799, "CCSD(T)": 0.8, "ZBL": 0.839, "Kr–C": 0.835, "Molière": 0.906}, "formulas'_errors_in_%_of_r²SCAN's_distance": {"ZBL": 4.8, "Kr–C": 4.3, "Molière": 13.3}, "of_the_methods_but_Hartree–Fock": {"spread_in_%_of_r²SCAN's_distance": 0.4, "against_ZBL": "all stop the atoms closer together"}}, {"energy_eV": 1000, "distance_Å": {"r²SCAN": 0.582, "LDA": 0.581, "PBE0": 0.582, "ωB97M-V": 0.582, "Hartree–Fock": 0.583, "MP2": 0.582, "CCSD(T)": 0.582, "ZBL": 0.592, "Kr–C": 0.591, "Molière": 0.641}, "formulas'_errors_in_%_of_r²SCAN's_distance": {"ZBL": 1.7, "Kr–C": 1.5, "Molière": 10.1}, "of_the_methods_but_Hartree–Fock": {"spread_in_%_of_r²SCAN's_distance": 0.3, "against_ZBL": "all stop the atoms closer together"}}, {"energy_eV": 3000, "distance_Å": {"r²SCAN": 0.4038, "LDA": 0.4033, "PBE0": 0.4037, "ωB97M-V": 0.4038, "Hartree–Fock": 0.404, "MP2": 0.4039, "CCSD(T)": 0.4039, "ZBL": 0.409, "Kr–C": 0.4091, "Molière": 0.4302}, "formulas'_errors_in_%_of_r²SCAN's_distance": {"ZBL": 1.3, "Kr–C": 1.3, "Molière": 6.6}, "of_the_methods_but_Hartree–Fock": {"spread_in_%_of_r²SCAN's_distance": 0.1, "against_ZBL": "all stop the atoms closer together"}}]}, "momentum_transfer_cross_section": {"about": "The classical scattering integral of 1 − cos θ over the impact area, at that energy in the centre-of-mass frame, by our own quadrature. A calculated curve counts only where it's positive, so the pair's attraction is left out. The nuclear stopping is the energy that the moving atom loses to one at rest, integrated over the impact area, and so is that area times half its loss in a head-on collision. It's for the elements' mean masses, and leaves out electronic stopping.", "values": [{"energy_eV": 100, "area_Å²": {"r²SCAN": 3.68, "LDA": 3.63, "PBE0": 3.68, "ωB97M-V": 3.7, "MP2": 3.63, "CCSD(T)": 3.69, "ZBL": 4.49, "Kr–C": 4.39, "Molière": 4.94}, "formulas'_errors_in_%_of_r²SCAN's_area": {"ZBL": 22.0, "Kr–C": 19.2, "Molière": 34.4}, "nuclear_stopping": {"Co on Rb": {"energy_in_the_laboratory_eV": 169, "eV_Å²": {"r²SCAN": 300.0, "ZBL": 366.0}}, "Rb on Co": {"energy_in_the_laboratory_eV": 245, "eV_Å²": {"r²SCAN": 436.0, "ZBL": 531.0}}}}, {"energy_eV": 300, "area_Å²": {"r²SCAN": 2.35, "LDA": 2.33, "PBE0": 2.35, "ωB97M-V": 2.35, "MP2": 2.34, "CCSD(T)": 2.35, "ZBL": 2.67, "Kr–C": 2.64, "Molière": 3.08}, "formulas'_errors_in_%_of_r²SCAN's_area": {"ZBL": 13.6, "Kr–C": 12.5, "Molière": 31.4}, "nuclear_stopping": {"Co on Rb": {"energy_in_the_laboratory_eV": 507, "eV_Å²": {"r²SCAN": 575.0, "ZBL": 653.0}}, "Rb on Co": {"energy_in_the_laboratory_eV": 735, "eV_Å²": {"r²SCAN": 834.0, "ZBL": 948.0}}}}, {"energy_eV": 1000, "area_Å²": {"r²SCAN": 1.33, "LDA": 1.32, "PBE0": 1.33, "ωB97M-V": 1.33, "MP2": 1.33, "CCSD(T)": 1.33, "ZBL": 1.39, "Kr–C": 1.38, "Molière": 1.64}, "formulas'_errors_in_%_of_r²SCAN's_area": {"ZBL": 4.4, "Kr–C": 4.0, "Molière": 23.3}, "nuclear_stopping": {"Co on Rb": {"energy_in_the_laboratory_eV": 1690, "eV_Å²": {"r²SCAN": 1080.0, "ZBL": 1130.0}}, "Rb on Co": {"energy_in_the_laboratory_eV": 2450, "eV_Å²": {"r²SCAN": 1570.0, "ZBL": 1640.0}}}}, {"energy_eV": 3000, "area_Å²": {"r²SCAN": 0.677, "LDA": 0.675, "PBE0": 0.677, "ωB97M-V": 0.677, "MP2": 0.678, "CCSD(T)": 0.678, "ZBL": 0.693, "Kr–C": 0.693, "Molière": 0.795}, "formulas'_errors_in_%_of_r²SCAN's_area": {"ZBL": 2.3, "Kr–C": 2.3, "Molière": 17.4}, "nuclear_stopping": {"Co on Rb": {"energy_in_the_laboratory_eV": 5069, "eV_Å²": {"r²SCAN": 1660.0, "ZBL": 1700.0}}, "Rb on Co": {"energy_in_the_laboratory_eV": 7351, "eV_Å²": {"r²SCAN": 2400.0, "ZBL": 2460.0}}}}]}, "electronic_states": {"about": "In r²SCAN. The screening is the energy as a share of the bare nuclei's repulsion. The spin is the excess of electrons with one spin over those with the other, or 2S. Where S² is well over S(S + 1), the determinant mixes several spin states, and its spin needn't be the true ground state's. Other methods' spins are given where their lowest configuration's differs. A dipole is positive if the second atom's end is. The next configuration's energy is over the lowest's, and is given only where one that was run lies within 1 eV. It has to differ in its numbers of σ, π, δ or φ electrons, or of doubly filled orbitals.", "values": [{"distance_Å": 0.25, "screening": 0.177, "electrons": "26 σ, 26 π, 12 δ", "spin": 2, "S²": 2.0, "highest_filled_level_eV": -3.37, "dipole_D": 4.93, "starts_tried": 11}, {"distance_Å": 0.3, "screening": 0.141, "electrons": "27 σ, 25 π, 12 δ", "spin": 2, "S²": 2.01, "highest_filled_level_eV": -3.35, "dipole_D": 2.84, "next_configuration_eV": 0.91, "starts_tried": 10}, {"distance_Å": 0.35, "screening": 0.109, "electrons": "28 σ, 24 π, 12 δ", "spin": 0, "S²": 0.0, "highest_filled_level_eV": -5.0, "dipole_D": 1.43, "starts_tried": 16}, {"distance_Å": 0.4, "screening": 0.0856, "electrons": "27 σ, 26 π, 11 δ", "spin": 4, "S²": 6.01, "highest_filled_level_eV": -4.89, "dipole_D": 3.36, "spin_in_other_methods": {"LDA": 2}, "next_configuration_eV": 0.55, "starts_tried": 25}, {"distance_Å": 0.45, "screening": 0.0691, "electrons": "27 σ, 27 π, 10 δ", "spin": 4, "S²": 6.01, "highest_filled_level_eV": -4.28, "dipole_D": 3.47, "next_configuration_eV": 0.93, "starts_tried": 28}, {"distance_Å": 0.5, "screening": 0.0562, "electrons": "27 σ, 28 π, 9 δ", "spin": 2, "S²": 2.01, "highest_filled_level_eV": -3.18, "dipole_D": 1.38, "spin_in_other_methods": {"ωB97M-V": 0, "MP2": 0, "CCSD(T)": 0}, "next_configuration_eV": 0.48, "starts_tried": 19}, {"distance_Å": 0.6, "screening": 0.0378, "electrons": "28 σ, 28 π, 8 δ", "spin": 0, "S²": 0.27, "highest_filled_level_eV": -3.04, "dipole_D": -0.25, "next_configuration_eV": 0.49, "starts_tried": 14}, {"distance_Å": 0.7, "screening": 0.0257, "electrons": "28 σ, 28 π, 8 δ", "spin": 2, "S²": 2.0, "highest_filled_level_eV": -2.59, "dipole_D": 1.72, "starts_tried": 13}, {"distance_Å": 0.8, "screening": 0.0167, "electrons": "28 σ, 28 π, 8 δ", "spin": 0, "S²": 0.0, "highest_filled_level_eV": -3.48, "dipole_D": 2.19, "starts_tried": 6}, {"distance_Å": 0.9, "screening": 0.0109, "electrons": "28 σ, 28 π, 8 δ", "spin": 0, "S²": 0.0, "highest_filled_level_eV": -5.07, "dipole_D": 0.47, "starts_tried": 5}, {"distance_Å": 1.0, "screening": 0.00726, "electrons": "28 σ, 28 π, 8 δ", "spin": 0, "S²": 0.0, "highest_filled_level_eV": -6.38, "dipole_D": -0.59, "starts_tried": 5}, {"distance_Å": 1.1, "screening": 0.00493, "electrons": "28 σ, 28 π, 8 δ", "spin": 0, "S²": 0.0, "highest_filled_level_eV": -5.64, "dipole_D": -0.89, "starts_tried": 5}, {"distance_Å": 1.2, "screening": 0.00336, "electrons": "28 σ, 28 π, 8 δ", "spin": 0, "S²": 0.0, "highest_filled_level_eV": -4.87, "dipole_D": -0.78, "starts_tried": 10}, {"distance_Å": 1.3, "screening": 0.00228, "electrons": "28 σ, 28 π, 8 δ", "spin": 0, "S²": 0.0, "highest_filled_level_eV": -3.99, "dipole_D": -0.44, "spin_in_other_methods": {"Hartree–Fock": 2}, "starts_tried": 11}, {"distance_Å": 1.4, "screening": 0.00153, "electrons": "28 σ, 28 π, 8 δ", "spin": 0, "S²": 0.0, "highest_filled_level_eV": -3.31, "dipole_D": 0.05, "spin_in_other_methods": {"Hartree–Fock": 2}, "starts_tried": 15}, {"distance_Å": 1.5, "screening": 0.00103, "electrons": "28 σ, 28 π, 8 δ", "spin": 0, "S²": 0.0, "highest_filled_level_eV": -2.82, "dipole_D": 0.64, "spin_in_other_methods": {"Hartree–Fock": 2}, "next_configuration_eV": 0.62, "starts_tried": 15}, {"distance_Å": 1.6, "screening": 0.000696, "electrons": "28 σ, 28 π, 8 δ", "spin": 0, "S²": 0.0, "highest_filled_level_eV": -2.46, "dipole_D": 1.31, "spin_in_other_methods": {"PBE0": 2, "Hartree–Fock": 2}, "next_configuration_eV": 0.05, "starts_tried": 17}, {"distance_Å": 1.8, "screening": 0.000269, "electrons": "29 σ, 28 π, 7 δ", "spin": 2, "S²": 2.04, "highest_filled_level_eV": -3.25, "dipole_D": 5.52, "spin_in_other_methods": {"LDA": 0, "MP2": 0}, "next_configuration_eV": 0.84, "starts_tried": 19}, {"distance_Å": 2.0, "screening": 7.24e-05, "electrons": "29 σ, 28 π, 7 δ", "spin": 2, "S²": 2.06, "highest_filled_level_eV": -3.49, "dipole_D": 6.15, "next_configuration_eV": 0.67, "starts_tried": 16}, {"distance_Å": 2.2, "screening": -4.75e-05, "electrons": "29 σ, 28 π, 7 δ", "spin": 2, "S²": 2.05, "highest_filled_level_eV": -3.4, "dipole_D": 6.53, "next_configuration_eV": 0.33, "starts_tried": 21}, {"distance_Å": 2.4, "screening": -0.000138, "electrons": "29 σ, 28 π, 7 δ", "spin": 2, "S²": 2.04, "highest_filled_level_eV": -3.08, "dipole_D": 6.8, "next_configuration_eV": 0.19, "starts_tried": 22}]}, "convergence_with_the_basis": [{"distance_Å": 0.4, "r²SCAN_eV": {"double_zeta": 3119.4, "triple_zeta": 3080.1, "quadruple_zeta": 3078.0}, "triple_over_quadruple_in_%": 0.1}, {"distance_Å": 0.8, "r²SCAN_eV": {"double_zeta": 302.3, "triple_zeta": 299.9, "quadruple_zeta": 299.5}, "triple_over_quadruple_in_%": 0.1}, {"distance_Å": 1.3, "r²SCAN_eV": {"double_zeta": 25.65, "triple_zeta": 25.22, "quadruple_zeta": 25.12}, "triple_over_quadruple_in_%": 0.4}, {"distance_Å": 1.8, "r²SCAN_eV": {"double_zeta": 2.213, "triple_zeta": 2.152, "quadruple_zeta": 2.145}, "triple_over_quadruple_in_%": 0.4}], "against_VASP": {"about": "How close VASP's PAW files can come. These are other runs than those above: r²SCAN without spin and with Fermi smearing of 0.3 eV, for the pair and its atoms, so that both codes treat spin and occupations alike. The values are free energies. VASP had its PBE-made files, a cubic box of 11 Å and the stated cutoff. Its error is against PySCF with all electrons, and includes those of its frozen cores, its overlapping spheres, its cutoff and its box, and that of PySCF's basis. The box's reached 3.5% in tests with Cs, at 3 eV. VASP's error is given as a percentage only where the all-electron repulsion is over 3 eV. A null is a run that didn't converge or finish, as VASP's may not where its spheres overlap far.", "values": [{"distance_Å": 0.9, "all_electrons_eV": 172.5, "VASP_eV": {"Co and Rb_pv at 400 eV": 152.3, "Co_pv and Rb_sv at 400 eV": 245.7, "Co_sv_GW and Rb_sv_GW at 900 eV": 200.6}, "error_in_%": {"Co and Rb_pv at 400 eV": -11.7, "Co_pv and Rb_sv at 400 eV": 42.4, "Co_sv_GW and Rb_sv_GW at 900 eV": 16.3}}, {"distance_Å": 1.0, "all_electrons_eV": 103.1, "VASP_eV": {"Co and Rb_pv at 400 eV": 103.9, "Co_pv and Rb_sv at 400 eV": 155.1, "Co_sv_GW and Rb_sv_GW at 900 eV": 127.9}, "error_in_%": {"Co and Rb_pv at 400 eV": 0.8, "Co_pv and Rb_sv at 400 eV": 50.4, "Co_sv_GW and Rb_sv_GW at 900 eV": 24.1}}, {"distance_Å": 1.1, "all_electrons_eV": 63.05, "VASP_eV": {"Co and Rb_pv at 400 eV": 71.1, "Co_pv and Rb_sv at 400 eV": 98.87, "Co_sv_GW and Rb_sv_GW at 900 eV": 77.81}, "error_in_%": {"Co and Rb_pv at 400 eV": 12.8, "Co_pv and Rb_sv at 400 eV": 56.8, "Co_sv_GW and Rb_sv_GW at 900 eV": 23.4}}, {"distance_Å": 1.2, "all_electrons_eV": 38.87, "VASP_eV": {"Co and Rb_pv at 400 eV": 48.45, "Co_pv and Rb_sv at 400 eV": 61.98, "Co_sv_GW and Rb_sv_GW at 900 eV": 45.37}, "error_in_%": {"Co and Rb_pv at 400 eV": 24.6, "Co_pv and Rb_sv at 400 eV": 59.5, "Co_sv_GW and Rb_sv_GW at 900 eV": 16.7}}, {"distance_Å": 1.3, "all_electrons_eV": 23.78, "VASP_eV": {"Co and Rb_pv at 400 eV": 32.55, "Co_pv and Rb_sv at 400 eV": 37.32, "Co_sv_GW and Rb_sv_GW at 900 eV": 25.75}, "error_in_%": {"Co and Rb_pv at 400 eV": 36.8, "Co_pv and Rb_sv at 400 eV": 56.9, "Co_sv_GW and Rb_sv_GW at 900 eV": 8.3}}, {"distance_Å": 1.4, "all_electrons_eV": 14.26, "VASP_eV": {"Co and Rb_pv at 400 eV": 21.32, "Co_pv and Rb_sv at 400 eV": 21.51, "Co_sv_GW and Rb_sv_GW at 900 eV": 14.44}, "error_in_%": {"Co and Rb_pv at 400 eV": 49.5, "Co_pv and Rb_sv at 400 eV": 50.9, "Co_sv_GW and Rb_sv_GW at 900 eV": 1.3}}, {"distance_Å": 1.5, "all_electrons_eV": 8.275, "VASP_eV": {"Co and Rb_pv at 400 eV": 13.49, "Co_pv and Rb_sv at 400 eV": 11.94, "Co_sv_GW and Rb_sv_GW at 900 eV": 8.069}, "error_in_%": {"Co and Rb_pv at 400 eV": 63.1, "Co_pv and Rb_sv at 400 eV": 44.3, "Co_sv_GW and Rb_sv_GW at 900 eV": -2.5}}, {"distance_Å": 1.6, "all_electrons_eV": 4.578, "VASP_eV": {"Co and Rb_pv at 400 eV": 8.197, "Co_pv and Rb_sv at 400 eV": 6.408, "Co_sv_GW and Rb_sv_GW at 900 eV": 4.437}, "error_in_%": {"Co and Rb_pv at 400 eV": 79.0, "Co_pv and Rb_sv at 400 eV": 40.0, "Co_sv_GW and Rb_sv_GW at 900 eV": -3.1}}, {"distance_Å": 1.8, "all_electrons_eV": 1.037, "VASP_eV": {"Co and Rb_pv at 400 eV": 2.59, "Co_pv and Rb_sv at 400 eV": 1.591, "Co_sv_GW and Rb_sv_GW at 900 eV": 1.069}}, {"distance_Å": 2.0, "all_electrons_eV": -0.166, "VASP_eV": {"Co and Rb_pv at 400 eV": 0.511, "Co_pv and Rb_sv at 400 eV": 0.081, "Co_sv_GW and Rb_sv_GW at 900 eV": -0.1}}, {"distance_Å": 2.2, "all_electrons_eV": -0.656, "VASP_eV": {"Co and Rb_pv at 400 eV": -0.314, "Co_pv and Rb_sv at 400 eV": -0.522, "Co_sv_GW and Rb_sv_GW at 900 eV": -0.592}}]}, "notes_on_the_results": {"doubts": ["At 1.3, 1.4, 1.5, 1.6, 1.8 Å MP2 is over 1.5 eV and over 10% from CCSD(T), so its second order isn't enough there."]}, "run_times": ["a free atom's levels in PySCF, in r²SCAN and then Hartree–Fock, to choose its frozen core, 2 runs (1 atoms): 5 to 7 s each on 16 vCPUs (AMD EPYC).", "all-electron runs of a free atom in PySCF: a search of its configurations in r²SCAN, and then LDA, PBE0, ωB97M-V, Hartree–Fock, MP2 and CCSD(T), 2 runs (1 atoms): 39 to 148 s each on 16 vCPUs (AMD EPYC).", "all-electron runs of the pair at each distance in PySCF: a search of its configurations in r²SCAN, and then LDA, PBE0, ωB97M-V, Hartree–Fock, MP2 and CCSD(T) (2 atoms): 4,438 s on 32 vCPUs (AMD EPYC).", "a search of the pair's configurations, in all-electron Hartree–Fock in PySCF (2 atoms): 1,749 s on 16 vCPUs (Intel Xeon).", "all-electron runs of a free atom in PySCF, from each high-spin filling of its s and d orbitals: r²SCAN, LDA, PBE0, ωB97M-V, Hartree–Fock, MP2 and CCSD(T) (1 atoms): 153 s on 16 vCPUs (Intel Xeon).", "all-electron r²SCAN single points without spin in PySCF, of the pair and its atoms (2 atoms): 195 s on 16 vCPUs (AMD EPYC)."]}